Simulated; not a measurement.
{"formula": "HfTa3Fe8", "space_group": "R3m", "property": "orbital make-up of the electronic states", "method": {"name": "r²SCAN, with Löwdin's projections of the states", "program": "our DFT code", "known_error": "In our tests on 61 crystals, our DFT code and VASP agreed within 0.05 eV on a centre and 1 point on a share nine times in ten, but another choice of orbitals often changes a share by 10 to 60% of itself, and typically moves a centre by 0.1 eV, or by 0.3 for an early metal's d and 0.7 for a metal's p."}, "notes": ["Our DFT code projects the states on free atoms' orbitals, made orthogonal by Löwdin's method, and our own script averages over energy, so counts and shares are approximate.", "A shell's centre is the mean energy of the middle 80% of its filled states, over all its element's atoms, and its marks are the means around their 10% and 90% points. Its count includes its share of the bonds, so a formally empty shell has one too.", "Energies are from the Fermi level, and states are counted down to −12 eV, or −17 for Hf 5d and Ta 5d. A shell may have gaps between its marks, so its centre is a mean and needn't be a level. Weight in a distant band can pull a mark far out, and the centre too.", "Densities of states are of both spins, and are converged to about 5%, except beside narrow peaks and in dips. Those at the Fermi level are averaged over about 0.1 eV, so beside a steep edge they take in its tail.", "The rest of the states lies in shells that aren't named, such as most elements' outer s, or in no orbital, as between the atoms. Most metals' empty p shells aren't projected on, so their neighbours' counts and shares take in part of that weight.", "These states are calculated without spin–orbit coupling, which would split Hf 5d and Ta 5d.", "The remaining notes are on the crystal's structure and ground state.", "r²SCAN puts the magnetic metals Cr, Fe and Co too low in energy beside many of their compounds, so one that has been made can seem unstable, most of all where that element is among its competing phases.", "r²SCAN can give a metal moments that are too large, or that the real one lacks, and can choose the wrong order."], "structure": {"cell": {"a": 4.875, "c": 23.903}, "sites": [["Hf", "3a", 0, 0, 0], ["Ta", "3a", 0, 0, 0.1265], ["Ta", "3a", 0, 0, 0.4988], ["Ta", "3a", 0, 0, 0.6226], ["Fe", "3a", 0, 0, 0.3118], ["Fe", "3a", 0, 0, 0.8123], ["Fe", "9b", 0.1668, 0.8332, 0.3959], ["Fe", "9b", 0.1667, 0.8333, 0.895]], "relaxed_in": "r²SCAN", "starting_structure": "a guess, made by putting other elements into another crystal's structure, and relaxing or resizing it with learned potentials"}, "values": {"filled_shells": {"Hf 5d": {"electrons_per_atom": 3.2, "centre_eV": -2.72, "lower_mark_eV": -5.1, "upper_mark_eV": -0.9}, "Ta 5d": {"electrons_per_atom": 4.1, "centre_eV": -2.62, "lower_mark_eV": -4.9, "upper_mark_eV": -0.6}, "Fe 3d": {"electrons_per_atom": 6.7, "centre_eV": -2.74, "lower_mark_eV": -4.6, "upper_mark_eV": -1.1}}, "states_at_the_fermi_level_per_eV_per_atom": 0.86, "mean_states_per_eV_per_atom_in_ranges_from_the_fermi_level": {"−1.5 to 0 eV": 0.87, "−0.3 to 0 eV": 0.71, "0 to 0.3 eV": 0.88, "0 to 1.5 eV": 1.07}, "shares_at_the_fermi_level_percent": {"Fe 3d": 43, "Ta 5d": 43, "Hf 5d": 5, "the rest": 8}, "states_at_the_fermi_level_per_eV_per_atom_of_its_element": {"Hf 5d": 0.56, "Ta 5d": 1.5, "Fe 3d": 0.56}}, "ground_state": {"method": "r²SCAN", "program": "our DFT code", "energy_above_hull_meV_per_atom": 10, "magnetic_order": "ferrimagnetic"}, "notes_on_the_results": {"notes": ["Within 1.5 eV of the Fermi level the density of states, per eV and atom and averaged over about 0.1 eV, is highest (1.88) at the lower end of that range. Within 1.5 eV of the Fermi level it is lowest (0.35) at −0.65 eV."]}, "run_times": {"this_property": ["Our DFT code, r²SCAN single point with density of states (12 atoms, 9×9×9 k-mesh, 16×16×16 k-mesh for the density of states, spin-polarised): 3.7 min on 16 vCPUs (AMD EPYC)."]}}